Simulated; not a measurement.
{"material": "amorphous HfO₂", "defect": "Be in place of Hf", "method": "These results are calculated by density functional theory, in the hybrid HSE06 unless a key names another functional. The film is modelled by 6 periodic cells, with no surface, which were chosen from 12 for a low energy and a wide gap. First the learned potential PET-MAD-S 1.6 quenched them from the melt at about 70 K/ps, with springs to keep hot anions from pairing. r²SCAN then aged each by keeping whichever of over 100 local disturbances lowered it, and r²SCAN+rVV10 relaxed it to zero stress. Plain r²SCAN then relaxed its atoms once more. Each site is a random Hf atom of a cell. The film only relaxes about the defect, and isn't melted or annealed with it, so an impurity that was there during growth may be bonded otherwise. Our plane-wave PAW DFT code relaxed each charge at fixed volume and spin, first in r²SCAN (500 eV) from distorted starts and from the neighbouring charges' structures, and then in HSE06 (450 eV) from the best of those, at Γ. Spin–orbit coupling and zero-point motion are left out. Charged cells have Kumagai and Oba's correction, and vertical levels that of Gake et al., both in our own code, with the film's dielectric constants from perturbation theory in r²SCAN, at Γ in one to three of its cells.", "known_error": "In our tests, mostly on vacancies, H and main-group guests in oxides and nitrides, a site's thermodynamic level in HSE06 moved by 0.05 eV in VASP at the same structures (root mean square), by 0.2 in a cell four times as large, and by 0.2 with 60% more starts, which moved a mean of six sites by 0.1. Most hardly moved, and a few by 1 eV or more. Those starts moved HSE06's vertical levels by 0.4 eV, and formation energies in both HSE06 and r²SCAN by 0.2, apart from two sites in Si₃N₄. Where we compared them, HSE06's gaps of such cells lay from about 1.5 eV under measured ones (SiO₂ and AlN) to about 1 over (Nb₂O₅), so whether a level near an edge is in a real film's gap isn't settled.", "check_against_measurements": "In HSE06, eleven vertical levels in amorphous oxides were 0.9 eV from measured absorption, photoemission and detrapping energies (root mean square), which misses our bar of 0.6, though an absorption also has the attraction that these leave out. The error in a change was 1.2 eV, against 2.1 for predicting none. HSE06's thermodynamic levels in two silicate glasses failed against redox potentials in melts: under 80% of pairs were in order, and changes were worse than predicting none. A melt compensates each charge and these cells don't, and the errors follow the defect's charge, by about 1 eV for each unit.", "definitions": "A level is the Fermi level at which two relaxed charges are equal in energy, whatever barrier lies between them. A vertical level keeps the atoms of its first charge, and has no attraction between electron and hole. Each method's edges are its own highest filled and lowest empty levels of the same cell with nothing added. They can be tail states, and they and the film's own traps can lie on the miscoordinated atoms that a fast quench leaves. U is the level at which a charge gains an electron less that at which it loses one. It is given only at sites where every carrier is on or beside the defect, and the spin on the Be changes in both steps with no bond between anions made or broken, so its mean needn't be the difference of the mean levels. A carrier counts as spread if under about half of it lies in a sphere of 15 atoms' volume. So small a cell can't hold a shallow, hydrogen-like state. A state with no unpaired electron is spin-restricted. Each method has its own state of each charge, which is the lowest that it found, except that one with a spread carrier has to be 0.7 eV lower to count, and one with a carrier trapped elsewhere 0.5 eV. Charges that weren't tried can be lower, as the film itself can trap further carriers. A bond is any contact within 0.45 Å of the covalent radii's sum that no third atom bridges at over 80°. Formation energies have the Fermi level at the method's own valence edge, and exchange atoms with hcp Be and hcp Hf. They leave out what the glass itself gained, where undoing the defect shows a gain. If the Be held all the change, its formal valence would be the charge plus 4. An atom's spin or share is that in its Voronoi cell.", "charges_tried": ["0", "−1", "−2"], "site": "6 of 6", "place_angstrom": [10.22, 3.78, 3.94], "bonds_of_the_Hf_that_was_there_in_r2scan": "O at 1.98, O at 2.04, O at 2.10, O at 2.12, O at 2.12, O at 2.17, O at 2.44, O at 2.56 Å", "the_host_cells_atoms_by_number_of_bonds_in_r2scan": {"Hf": {"5": 1, "6": 12, "7": 19, "8": 4}, "O": {"2": 3, "3": 42, "4": 25, "5": 2}}, "structure_before_relaxing_made_from_the_r2scan_host": {"lattice_angstrom": [[11.318, 0.218, -0.187], [0.216, 10.967, -0.018], [-0.187, -0.018, 10.689]], "positions_angstrom": {"Hf1": [10.1, 7.27, 6.88], "Hf2": [10.08, 7.34, -0.16], "Hf3": [4.22, 4.71, 1.27], "Hf4": [3.18, 8.56, 7.41], "Hf5": [4.3, 5.72, 5.97], "Hf6": [0.74, 1.91, 9.26], "Hf7": [3.31, 7.65, 10.53], "Hf8": [9.92, 6.94, 3.65], "Hf9": [4.31, 1.42, 3.61], "Hf10": [8.03, 4.73, 6.18], "Hf11": [7.99, 10.23, 10.1], "Hf12": [1.18, 5.61, 9.34], "Hf13": [7.8, 1.91, 4.42], "Hf14": [5.63, 3.45, 8.88], "Hf15": [8.94, 9.8, 5.06], "Hf16": [-0.33, 9.79, 8.67], "Hf17": [8.78, 4.35, 9.51], "Hf18": [6.71, 10.39, 2.45], "Hf19": [6.57, 7.14, 8.35], "Hf20": [2.04, 3.28, 3.38], "Hf21": [1.45, 6.5, 2.17], "Hf22": [1.15, 5.49, 5.66], "Hf23": [7.9, 4.55, 2.11], "Hf24": [3.75, 8.6, 3.21], "Hf25": [6.62, 7.55, 4.53], "Hf26": [10.22, 2.08, 1.03], "Hf27": [1.9, 0.21, 1.03], "Hf28": [3.78, 1.9, 6.77], "Hf29": [4.54, -0.04, 9.56], "Hf30": [0.54, 1.5, 5.99], "Hf31": [6.94, 7.34, 1.05], "Hf32": [6.18, 10.42, 6.59], "Hf33": [1.08, 9.06, 5.13], "Hf34": [10.05, 9.96, 1.89], "Hf35": [8.76, 1.84, 7.6], "O36": [9.69, 5.17, 2.56], "O37": [3.11, 9.21, 5.15], "O38": [9.78, 5.43, 5.28], "O39": [1.72, 8.12, 3.36], "O40": [7.88, 0.41, 6.14], "O41": [3.01, 9.28, 1.21], "O42": [3.91, 9.16, 9.28], "O43": [-0.02, 0.03, 1.91], "O44": [1.46, 3.71, 9.03], "O45": [4.67, 6.93, 7.61], "O46": [5.22, 1.12, 5.49], "O47": [6.82, 5.11, 8.75], "O48": [8.09, 9.11, 1.48], "O49": [5.84, 8.35, 2.53], "O50": [0.67, 3.43, 5.29], "O51": [7.43, 2.56, 8.99], "O52": [6.85, 9.63, 4.55], "O53": [2.89, 4.73, 4.82], "O54": [10.83, 1.2, 7.48], "O55": [6.56, 8.44, 6.69], "O56": [8.64, 3.49, 0.59], "O57": [6.64, 10.46, 8.54], "O58": [4.18, 3.32, 2.84], "O59": [8.41, 6.46, 7.53], "O60": [6.31, 1.42, 3.07], "O61": [10.65, 7.96, 8.67], "O62": [4.65, 7.15, 4.48], "O63": [10.56, 7.67, 1.81], "O64": [8.84, 0.55, 0.82], "O65": [4.28, 10.51, 7.26], "O66": [7.81, 4.04, 4.18], "O67": [8.43, 6.07, 0.42], "O68": [6.09, 5.48, 1.71], "O69": [6.28, 10.68, 0.41], "O70": [13.85, 1.58, 2.38], "O71": [8.97, 2.56, 2.78], "O72": [8.68, 7.77, 5.19], "O73": [9.27, 3.87, 7.57], "O74": [4.69, 10.48, 3.01], "O75": [0.48, 5.53, 3.71], "O76": [0.31, 5.68, 7.47], "O77": [3.1, 5.57, 10.33], "O78": [8.67, 10.98, 3.39], "O79": [-0.68, 5.29, -0.74], "O80": [1.95, 1.55, 7.47], "O81": [4.43, 3.86, 7.11], "O82": [10.03, 2.55, 9.59], "O83": [2.17, 4.61, 1.87], "O84": [4.95, 3.51, 10.67], "O85": [4.87, 1.65, 8.45], "O86": [10.4, 9.15, 3.78], "O87": [9.76, 2.22, 5.3], "O88": [2.78, 1.97, 4.98], "O89": [3.51, 6.84, 1.9], "O90": [2.57, 6.8, 6.28], "O91": [0.65, 10.94, 4.84], "O92": [10.21, 9.42, -0.15], "O93": [1.0, 6.91, 0.3], "O94": [5.38, 7.29, 10.3], "O95": [8.98, 0.03, 8.69], "O96": [7.32, 2.83, 6.29], "O97": [11.37, 7.46, 5.24], "O98": [12.01, 2.19, 11.05], "O99": [2.2, 7.41, 8.86], "O100": [10.13, 9.39, 6.61], "O101": [0.15, 2.76, 2.81], "O102": [7.8, 8.15, 9.74], "O103": [3.03, 0.9, 10.38], "O104": [7.86, 6.76, 3.06], "O105": [1.33, 9.34, 7.2], "O106": [0.72, -0.22, 9.83], "O107": [6.39, 5.84, 5.77], "Be108": [10.22, 3.78, 3.94]}}, "gap_in_hse06_ev": 5.61, "gap_in_r2scan_ev": 4.49, "levels": [{"charges": "0/−1", "above_valence_edge_in_hse06_ev": 2.61, "below_conduction_edge_in_hse06_ev": 3.0, "above_valence_edge_in_r2scan_ev": 1.58, "notes_on_hse06": ["Here the spin changes on the atoms beside the Be, and hardly on the Be itself."]}, {"charges": "−1/−2", "above_valence_edge_in_hse06_ev": 0.94, "below_conduction_edge_in_hse06_ev": 4.67, "above_valence_edge_in_r2scan_ev": 0.34, "notes_on_hse06": ["Here the spin changes on the atoms beside the Be, and hardly on the Be itself."]}, {"charges": "0/−2", "above_valence_edge_in_hse06_ev": 1.78, "below_conduction_edge_in_hse06_ev": 3.83, "above_valence_edge_in_r2scan_ev": 0.96}], "vertical_levels": [{"from_charge": "−1", "to_charge": "−2", "above_valence_edge_in_hse06_ev": 3.06, "below_conduction_edge_in_hse06_ev": 2.55}], "states_in_hse06": [{"charge": "0", "unpaired_electrons": 0, "carriers": "on or beside the defect", "lowest_of_the_charges_tried_at_fermi_levels": "below 1.78 eV", "formation_energy_in_r2scan_ev": 5.9, "bonds_of_the_added_Be": "O at 1.57, O at 1.60, O at 1.68, O at 1.75 Å", "new_bonds_between_anions": ["O71–O87 at 1.42 Å"], "other_minima": [{"uncorrected_energy_over_this_in_hse06_ev": 0.38, "unpaired_electrons": 0}], "unpaired_electrons_tried_in_either_method": [0, 2], "starts": {"HSE06": 2, "r²SCAN": 18}, "largest_force_ev_per_angstrom": 0.019, "relaxed_positions_of_atoms_that_moved_over_0.15_angstrom": {"Hf8": [9.92, 6.8, 3.7], "Hf10": [8.19, 4.72, 6.18], "Hf13": [7.32, 1.89, 4.57], "Hf17": [8.77, 4.28, 9.71], "Hf20": [1.86, 3.3, 3.3], "Hf23": [7.83, 4.65, 2.24], "Hf26": [10.37, 2.02, 0.97], "Hf30": [0.66, 1.6, 5.99], "O36": [9.6, 4.87, 3.11], "O38": [9.85, 5.61, 5.48], "O39": [1.71, 8.26, 3.27], "O46": [5.35, 1.25, 5.39], "O47": [6.86, 5.15, 8.94], "O50": [0.47, 3.44, 5.06], "O51": [7.48, 2.59, 9.15], "O56": [8.78, 3.43, 0.93], "O58": [4.01, 3.31, 2.78], "O60": [6.13, 1.39, 2.93], "O65": [4.31, 10.64, 7.16], "O66": [7.15, 3.72, 3.84], "O71": [9.28, 2.9, 4.72], "O73": [9.24, 3.94, 7.72], "O78": [8.56, 11.22, 3.49], "O86": [10.43, 9.34, 3.79], "O87": [9.85, 2.05, 5.7], "O91": [0.77, 11.04, 4.86], "O101": [-0.14, 2.71, 2.81], "Be108": [10.44, 3.68, 3.78]}}, {"charge": "−1", "unpaired_electrons": 1, "carriers": "on or beside the defect", "formation_energy_in_r2scan_ev": 7.49, "correction_included_in_hse06_ev": 0.45, "bonds_of_the_added_Be": "O at 1.55, O at 1.60, O at 1.69, O at 1.72 Å", "atoms_with_most_spin": [{"atom": "O71", "spin": 0.53, "from_the_added_atom_angstrom": 1.7, "bonds": "Be at 1.72, Hf at 2.14, Hf at 2.28, Hf at 2.39 Å"}, {"atom": "O87", "spin": 0.39, "from_the_added_atom_angstrom": 1.7, "bonds": "Be at 1.69, Hf at 2.15, Hf at 2.31 Å"}], "other_minima": [{"uncorrected_energy_over_this_in_hse06_ev": -0.19, "unpaired_electrons": 1, "carriers": "some trapped elsewhere in the film"}, {"uncorrected_energy_over_this_in_hse06_ev": 0.36, "unpaired_electrons": 1}], "unpaired_electrons_tried_in_either_method": [1], "starts": {"HSE06": 4, "r²SCAN": 15}, "largest_force_ev_per_angstrom": 0.023, "relaxed_positions_of_atoms_that_moved_over_0.15_angstrom": {"Hf6": [0.61, 1.97, 9.15], "Hf8": [9.95, 6.79, 3.72], "Hf17": [8.69, 4.34, 9.65], "Hf23": [7.89, 4.55, 2.32], "Hf30": [0.44, 1.67, 5.86], "Hf35": [8.64, 1.85, 7.79], "O36": [9.69, 4.89, 3.01], "O38": [9.78, 5.55, 5.46], "O47": [6.77, 5.15, 8.93], "O51": [7.33, 2.61, 9.15], "O54": [10.66, 1.58, 7.31], "O56": [8.69, 3.49, 0.78], "O57": [6.73, 10.58, 8.5], "O66": [7.34, 3.93, 4.18], "O73": [9.14, 3.9, 7.69], "O75": [0.56, 5.69, 3.68], "O80": [1.85, 1.62, 7.38], "O84": [4.79, 3.54, 10.64], "O87": [9.71, 2.53, 4.82], "O103": [3.16, 0.84, 10.45], "O106": [0.73, -0.14, 9.69], "Be108": [10.19, 3.44, 3.49]}}, {"charge": "−2", "unpaired_electrons": 0, "lowest_of_the_charges_tried_at_fermi_levels": "above 1.78 eV", "formation_energy_in_r2scan_ev": 7.83, "correction_included_in_hse06_ev": 0.98, "bonds_of_the_added_Be": "O at 1.50, O at 1.54, O at 1.59 Å", "other_minima": [{"uncorrected_energy_over_this_in_hse06_ev": 0.1, "unpaired_electrons": 0}], "unpaired_electrons_tried_in_either_method": [0], "starts": {"HSE06": 3, "r²SCAN": 12}, "largest_force_ev_per_angstrom": 0.005, "relaxed_positions_of_atoms_that_moved_over_0.15_angstrom": {"Hf30": [0.35, 1.6, 5.94], "O36": [9.79, 5.06, 2.8], "O38": [9.8, 5.57, 5.38], "O39": [1.76, 8.25, 3.3], "O50": [0.59, 3.44, 5.13], "O66": [7.53, 4.04, 4.16], "O71": [9.11, 2.65, 2.89], "O75": [0.58, 5.74, 3.69], "O80": [1.86, 1.67, 7.38], "O87": [9.64, 1.95, 5.48], "O91": [0.78, 11.01, 4.84], "O101": [0.14, 2.83, 2.66], "Be108": [10.3, 3.66, 3.19]}}]}